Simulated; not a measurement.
{"formula": "Hf4Co", "space_group": "I4/m", "property": "orbital make-up of the electronic states", "method": {"name": "r²SCAN, with Löwdin's projections of the states", "program": "our DFT code", "known_error": "In our tests on 61 crystals, our DFT code and VASP agreed within 0.05 eV on a centre and 1 point on a share nine times in ten, but another choice of orbitals often changes a share by 10 to 60% of itself, and typically moves a centre by 0.1 eV, or by 0.3 for an early metal's d and 0.7 for a metal's p."}, "notes": ["Our DFT code projects the states on free atoms' orbitals, made orthogonal by Löwdin's method, and our own script averages over energy, so counts and shares are approximate.", "A shell's centre is the mean energy of the middle 80% of its filled states, over all its element's atoms, and its marks are the means around their 10% and 90% points. Its count includes its share of the bonds, so a formally empty shell has one too.", "Energies are from the Fermi level, and states are counted down to −12 eV, or −17 for Hf 5d. A shell may have gaps between its marks, so its centre is a mean and needn't be a level. Weight in a distant band can pull a mark far out, and the centre too.", "Densities of states are of both spins, and are converged to about 5%, except beside narrow peaks and in dips. Those at the Fermi level are averaged over about 0.1 eV, so beside a steep edge they take in its tail.", "The rest of the states lies in shells that aren't named, such as most elements' outer s, or in no orbital, as between the atoms. Most metals' empty p shells aren't projected on, so their neighbours' counts and shares take in part of that weight.", "These states are calculated without spin–orbit coupling, which would split Hf 5d.", "The remaining notes are on the crystal's structure and ground state.", "r²SCAN puts the magnetic metals Cr, Fe and Co too low in energy beside many of their compounds, so one that has been made can seem unstable, most of all where that element is among its competing phases.", "r²SCAN can give a metal moments that are too large, or that the real one lacks, and can choose the wrong order."], "caution": "The crystal's structure or ground state is in some doubt; see the notes after the results.", "structure": {"cell": {"a": 7.852, "c": 3.208}, "sites": [["Hf", "8h", 0.2273, 0.4179, 0], ["Co", "2a", 0, 0, 0]], "relaxed_in": "r²SCAN", "starting_structure": "a calculated one from the Alexandria database"}, "values": {"filled_shells": {"Hf 5d": {"electrons_per_atom": 3.1, "centre_eV": -1.79, "lower_mark_eV": -3.8, "upper_mark_eV": -0.3}, "Co 3d": {"electrons_per_atom": 7.8, "centre_eV": -2.48, "lower_mark_eV": -3.8, "upper_mark_eV": -1.3}}, "states_at_the_fermi_level_per_eV_per_atom": 0.98, "mean_states_per_eV_per_atom_in_ranges_from_the_fermi_level": {"−1.5 to 0 eV": 0.99, "−0.3 to 0 eV": 0.98, "0 to 0.3 eV": 0.98, "0 to 1.5 eV": 0.91}, "shares_at_the_fermi_level_percent": {"Hf 5d": 79, "Co 3d": 7, "the rest": 14}, "states_at_the_fermi_level_per_eV_per_atom_of_its_element": {"Hf 5d": 0.98, "Co 3d": 0.34}}, "ground_state": {"method": "r²SCAN", "program": "our DFT code", "energy_above_hull_meV_per_atom": 71, "magnetic_order": "ferromagnetic"}, "notes_on_the_results": {"notes": ["Within 1.5 eV of the Fermi level the density of states, per eV and atom and averaged over about 0.1 eV, is highest (1.31) at −1.40 eV. Within 1.5 eV of the Fermi level it is lowest (0.67) at +0.85 eV.", "The remaining notes are on the crystal's structure and ground state.", "A distortion to a lower symmetry strains the crystal by up to 2.5% and shifts atoms by up to 0.10 Å, which is averaged out in the structure that is given."]}, "run_times": {"this_property": ["Our DFT code, r²SCAN single point with density of states (10 atoms, 576 k-points, 2,646-point k-mesh for the density of states, spin-polarised): 8.5 min on 16 vCPUs (AMD EPYC)."]}}